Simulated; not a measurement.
{"formula": "KNiTc2O8", "space_group": "C2/m", "property": "phonon spectrum", "method": {"name": "harmonic phonons by finite displacements in r²SCAN+U", "program": "Our DFT code for the forces and phonopy 4.13 for the interpolation, with our own scripts for the force constants and sums", "known_error": "In our tests of r²SCAN, 11 of 136 crystals with a measured structure had an imaginary mode, and in 7 crystals whose lowest mode was at 20i to 73i cm⁻¹, VASP's lay within 9 cm⁻¹ of it."}, "notes": ["The force constants are from frozen waves at 6 distinct wavevectors, on a superlattice that is at least 10 Å across.", "The electrons are smeared by 0.15 eV, which weakens any anomaly that comes from the Fermi surface.", "The zone's boundary is listed only where a wave doubles the cell.", "r²SCAN can invent an imaginary mode in a magnetic metal: in our test it gave a stable ferromagnet (hcp Co) a large one, in two programs.", "The k-points can move a metal's low modes far: in our tests a denser mesh raised one by half in one metal, and made a large imaginary one real in another.", "The dispersion's lines are in the reciprocal axes of the conventional cell, and run from Γ up to the wave that doubles the primitive cell. A point with * is interpolated, which is least sure for the lowest branches, and can make a real mode imaginary.", "A negative frequency is an imaginary one.", "Wavevectors q are in the reciprocal axes of the conventional cell.", "The remaining notes are on the crystal's structure and ground state.", "r²SCAN+U can choose the wrong magnetic order, or give one to a crystal that really has none.", "With a U, an order of the d orbitals can distort a crystal far more than it really does."], "caution": "Some of these results are doubtful; see the notes after them.", "structure": {"cell": {"a": 8.738, "b": 5.716, "c": 7.72, "beta": 96.17}, "sites": [["K", "2a", 0, 0, 0], ["Ni", "2c", 0, 0, 0.5], ["Tc", "4i", 0.3802, 0, 0.7111], ["O", "4i", 0.229, 0, 0.5461], ["O", "4i", 0.3099, 0, 0.91], ["O", "8j", 0.0082, 0.2491, 0.3099]], "relaxed_in": "r²SCAN+U (U = 2.4 eV on Ni)", "starting_structure": "a calculated one from the Alexandria database"}, "values": {"has_imaginary_modes": true, "most_imaginary_frequency_cm-1": -77, "most_imaginary_at": "q = (0, 0, 1/2)", "highest_frequency_cm-1": 938, "optical_frequencies_at_gamma_cm-1": [-42, -37, 73, 88, 105, 106, 109, 127, 153, 175, 177, 203, 220, 227, 274, 294, 298, 316, 317, 323, 342, 350, 356, 367, 367, 742, 818, 831, 860, 873, 888, 914, 937], "frequencies_at_zone_boundary_cm-1": {"q = (0, 0, 1/2)": [-77, 26, 42, 49, 54, 63, 75, 86, 106, 125, 138, 147, 168, 181, 205, 217, 221, 278, 291, 300, 316, 318, 323, 338, 353, 356, 363, 366, 772, 818, 831, 844, 879, 884, 916, 937], "q = (1, 0, 1/2)": [-52, 47, 50, 74, 77, 84, 92, 95, 125, 126, 144, 150, 174, 178, 186, 194, 222, 256, 278, 284, 296, 313, 315, 343, 355, 362, 381, 389, 732, 771, 824, 835, 891, 897, 907, 935], "q = (1, 0, 0)": [-23, 35, 41, 65, 74, 87, 88, 90, 125, 128, 139, 156, 178, 179, 187, 200, 222, 250, 275, 288, 297, 310, 311, 338, 360, 364, 385, 387, 739, 762, 824, 835, 888, 894, 924, 925], "q = (1/2, 1/2, 0)": [-18, 52, 56, 69, 76, 88, 100, 101, 108, 131, 143, 159, 172, 175, 183, 194, 216, 256, 283, 301, 305, 326, 327, 338, 344, 353, 362, 383, 737, 768, 849, 850, 879, 897, 909, 933], "q = (1/2, 1/2, 1/2)": [32, 41, 64, 64, 71, 90, 95, 117, 119, 127, 137, 147, 168, 178, 186, 201, 214, 252, 282, 304, 306, 326, 332, 335, 345, 356, 359, 383, 745, 756, 847, 854, 878, 906, 909, 925]}, "dispersion_cm-1": {"(ζ, 0, 0)": {"ζ = 0": [-42, -37, 0, 0, 0, 73, 88, 105, 107, 109, 127, 153, 175, 177, 203, 220, 227, 274, 294, 298, 316, 317, 323, 342, 350, 356, 367, 367, 742, 819, 831, 860, 873, 888, 914, 937], "ζ = 1/2*": [-36, -21, 16, 47, 64, 76, 91, 102, 113, 115, 134, 159, 175, 175, 176, 222, 230, 253, 287, 293, 310, 312, 326, 335, 356, 360, 370, 383, 732, 819, 821, 833, 880, 887, 918, 937], "ζ = 1": [-23, 35, 41, 65, 74, 87, 88, 90, 125, 128, 139, 156, 178, 179, 187, 200, 222, 250, 275, 288, 297, 310, 311, 338, 360, 364, 385, 387, 739, 762, 824, 835, 888, 894, 924, 925]}, "(0, ζ, 0)": {"ζ = 0": [-42, -37, 0, 0, 0, 73, 88, 105, 107, 109, 127, 153, 175, 177, 203, 220, 227, 274, 294, 298, 316, 317, 323, 342, 350, 356, 367, 367, 742, 819, 831, 860, 873, 888, 914, 937], "ζ = 1/2*": [-30, 37, 46, 69, 81, 87, 94, 109, 112, 129, 141, 154, 165, 172, 190, 211, 224, 244, 290, 297, 302, 318, 330, 332, 353, 358, 367, 376, 741, 762, 850, 851, 878, 902, 906, 933], "ζ = 1": [-23, 35, 41, 65, 74, 87, 88, 90, 125, 128, 139, 156, 178, 179, 187, 200, 222, 250, 275, 288, 297, 310, 311, 338, 360, 364, 385, 387, 739, 762, 824, 835, 888, 894, 924, 925]}, "(0, 0, ζ)": {"ζ = 0": [-42, -37, 0, 0, 0, 73, 88, 105, 107, 109, 127, 153, 175, 177, 203, 220, 227, 274, 294, 298, 316, 317, 323, 342, 350, 356, 367, 367, 742, 819, 831, 860, 873, 888, 914, 937], "ζ = 1/4*": [-68, 17, 27, 33, 38, 68, 87, 88, 106, 120, 132, 151, 171, 180, 204, 221, 222, 276, 292, 299, 316, 318, 323, 340, 352, 356, 365, 367, 755, 818, 831, 853, 876, 886, 915, 937], "ζ = 1/2": [-77, 26, 42, 49, 54, 63, 75, 86, 106, 125, 138, 147, 168, 181, 205, 217, 221, 278, 291, 300, 316, 318, 323, 338, 353, 356, 363, 366, 772, 818, 831, 844, 879, 884, 916, 937]}}, "density_of_states": {"bin_width_cm-1": 50, "percent_of_modes": [5, 12, 11, 11, 6, 7, 13, 10, 0, 0, 0, 0, 0, 0, 2, 2, 5, 6, 6], "percent_imaginary": 2.6}, "mean_frequency_cm-1": null, "zero_point_energy_meV_per_atom": null, "vibrational_entropy_J_per_K_mol_atoms": null, "isochoric_heat_capacity_J_per_K_mol_atoms": null}, "ground_state": {"method": "r²SCAN+U", "program": "our DFT code", "energy_above_hull_meV_per_atom": 65, "magnetic_order": "ferromagnetic", "kind_of_order_is_decided_in_this_method": false}, "notes_on_the_results": {"notes": ["The imaginary modes weren't calculated again with more k-points, although too few can make one where the bands are steep.", "There are imaginary modes at 5 of the 6 wavevectors that were calculated. The lowest calculated mode is 77i cm⁻¹ at q = (0, 0, 1/2). It has 89% of its kinetic energy on O and 11% on K. O moves furthest. So the crystal, as calculated, would distort at 0 K, unless zero-point motion prevents it. Heat can make such a structure stable, which harmonic phonons can't show.", "The sums over the modes don't count as values, since they need every mode to be real. With every imaginary mode, which is 2.6% of all, taken as a real one of the same size, the sums over the zone give a mean frequency of 345 cm⁻¹, a zero-point energy of 64.1 meV per atom, and at 298 K an entropy of 26.2 and a heat capacity of 19.2 J/(K·mol of atoms). The lowest gap in the spectrum runs from 389 to 728 cm⁻¹.", "It's calculated as a metal, without LO–TO splitting, so if the real crystal has a gap, the top of each band of modes may be too low.", "The forces are those of its calculated ferromagnetic order at 0 K.", "Its d or f orbitals are ordered, and how its modes split depends on which of their states the search found.", "The remaining notes are on the crystal's structure and ground state.", "The crystal's relaxation moved far from the starting structure.", "The crystal's relaxation began in space group P-3m1 with 12 atoms in the primitive cell, and didn't keep that symmetry.", "The magnetic order is undecided, since the lowest states are too close to rank with confidence.", "The ground state's Fermi level lies about 0.3 eV above a gap of about 2.5 eV, with 1 electron between them for every 12 atoms.", "The crystal comes out as a metal with its U, which suits insulators: a U favours moments, and an order of charges or orbitals that would open a gap can be missed."]}, "run_times": {"this_property": ["Our DFT code, r²SCAN+U single point, 101 runs (spin-polarised): from 21 s (12 atoms, 384 k-points) to 6.3 min (24 atoms, 192 k-points) on 16 vCPUs, summing to 4.1 h.", "phonopy, phonon spectrum and thermal properties from given force constants (12 atoms): 2 s on 4 vCPUs (AMD EPYC).", "phonopy, phonon density of states from given force constants (12 atoms): 2 s on 4 vCPUs (AMD EPYC).", "phonopy, phonon dispersion from given force constants (12 atoms): 1 s on 4 vCPUs (AMD EPYC).", "Together these used 66 vCPU-hours."]}}